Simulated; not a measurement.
{"subject": "Segregation of F as an interstitial to the Σ9 (221)[1-10] symmetric tilt boundary of RuAl (CsCl type)", "series": ["Guests as interstitials at the Σ9 (221)[1-10] symmetric tilt boundary of RuAl (CsCl type), in which the guest changes", "F as an interstitial at the grain boundaries of RuAl (CsCl type), in which the boundary changes"], "method": "Plane-wave PAW r²SCAN, at a cutoff of 570 eV, with no spin–orbit coupling, zero-point energy or entropy. The periodic cell has 144 sites and one guest for every 0.80 nm² of the boundary, 8.9 Å from its images. Its size is fixed, and its second boundary, whose atoms are held, is 12.2 Å away. The learned potential PET-MAD proposed forms at the boundary from 65 starts. r²SCAN relaxed 6 of those forms, mostly the likeliest to be lowest. The perfect crystal, in a cell of 128 sites, was searched likewise. Throughout, the perfect crystal included, the guest is an added atom. It may prefer another sort of site, which isn't compared here. A guest beside a vacancy wasn't tried, and a large one may lie lower there. Relaxations ran to 0.015 eV/Å, looser than the program's default, on 5 k-points with a Gaussian smearing of 0.25 eV. Each energy is a single point on 30 k-points, at a smearing of 0.15 eV, with a search for lower electronic states, extrapolated to no smearing. In those the program solves a few k-points and interpolates to the rest, which isn't its default, and the search's trials take a coarser mesh. The other cells' meshes are about as dense. The other methods are such single points on r²SCAN's lowest structures, scaled to their own volume of RuAl: PBEsol (510 eV, lengths × 0.9975) and RPBE (510 eV, lengths × 1.0131). Neighbours are an element's atoms up to 1.25 times as far as its nearest. A segregation energy is a form's energy less that of the guest's lowest form in the perfect crystal, so a negative one means that the boundary binds it. Whether the guest would dissolve or precipitate isn't tested.", "known_errors": "In our tests on 6 cases in conducting compounds, twice the area moved the lowest segregation energy by 0.03 eV on average (3% of the mean size, and at most 0.05 eV), and the change in the work of separation by 0.02 eV on average (2% of the mean size, and at most 0.03 eV). Harder searches on other potentials found a form over 0.05 eV lower, in the bulk or at the boundary, in 1 of 20 random cases, and on the faces in 1 of 20. The wider cells were of NiAl, RuAl and TiN, the searches were in those, ZrN and TaN, and neither had a silicide or an antisite. An added guest in a conducting compound has many forms. ", "lab_check": "Too few measurements could be compared to pass or fail our segregation energies in conducting compounds. Against the only one, a loosely measured free energy in NiAl, r²SCAN bound the guest too strongly, by 438% of the measured size.", "clean_boundary": {"method": "r²SCAN", "crystal": "CsCl type", "sigma": 9, "disorientation_deg": 38.94, "energy_J_m2": 1.582, "excess_volume_A": 0.28, "work_of_separation_J_m2": 3.98, "roomiest_hole_radius_A": 2.03, "roomiest_hole_radius_in_the_bulk_A": 1.67, "repeat_in_coincidence_cells": 1, "found_by": "A search of 1,009 trials on interatomic potentials, ranked by the learned PET-MAD, varied the grains' slide, the boundary's number of atoms and its repeat, at the crystal's composition. r²SCAN relaxed the lowest candidates, and this is the lowest of those that ended soundly, or the simplest that ties with it. Another form lies within 3% of its energy."}, "in_the_perfect_crystal": [{"form": "interstitial", "r²SCAN": {"nearest_site_of_the_clean_cell_A": 1.64, "guest_to_neighbours_A": {"Al": [1.89, 1.89], "Ru": [2.11, 2.12]}, "guest_Voronoi_volume_A3": 10.1, "largest_move_of_the_host_A": 0.47, "guest_Bader_charge_e": -0.96}}], "at_the_boundary": [{"form": "interstitial, 0.5 Å from the plane", "such_places_per_nm2": 7.49, "r²SCAN": {"nearest_site_of_the_clean_cell_A": 1.41, "guest_to_neighbours_A": {"Al": [1.85, 2.03], "Ru": [2.37, 2.37, 2.71, 2.88, 2.88]}, "guest_Voronoi_volume_A3": 12.0, "largest_move_of_the_host_A": 0.67, "guest_Bader_charge_e": -0.95, "segregation_energy_eV": -2.68}}, {"form": "interstitial, on the plane", "such_places_per_nm2": 3.75, "r²SCAN": {"nearest_site_of_the_clean_cell_A": 1.67, "guest_to_neighbours_A": {"Al": [1.87, 1.88], "Ru": [2.31, 2.88, 2.89]}, "guest_Voronoi_volume_A3": 10.7, "largest_move_of_the_host_A": 0.44, "guest_Bader_charge_e": -1.01, "segregation_energy_eV": -2.14}}, {"form": "interstitial, 3.9 Å from the plane", "such_places_per_nm2": 14.98, "r²SCAN": {"nearest_site_of_the_clean_cell_A": 1.16, "guest_to_neighbours_A": {"Al": [1.92, 2.05], "Ru": [2.4, 2.45, 2.57]}, "guest_Voronoi_volume_A3": 12.3, "largest_move_of_the_host_A": 1.46, "guest_Bader_charge_e": -0.94, "segregation_energy_eV": -1.81}}, {"form": "interstitial, 4.1 Å from the plane", "such_places_per_nm2": 7.49, "r²SCAN": {"nearest_site_of_the_clean_cell_A": 1.22, "guest_to_neighbours_A": {"Al": [1.9, 2.03], "Ru": [2.42, 2.43, 2.61]}, "guest_Voronoi_volume_A3": 12.3, "largest_move_of_the_host_A": 1.49, "guest_Bader_charge_e": -0.94, "segregation_energy_eV": -1.79}}], "lowest_form": {"segregation_energy_eV": {"r²SCAN": -2.68, "PBEsol": -2.63, "RPBE": -2.52}, "agreement": "The methods agree on the sign. In r²SCAN, PBEsol and RPBE the boundary binds the guest. They span 0.16 eV, or 6% of the largest."}, "cohesion": {"method": "The cell is parted at the weakest cut that was found for the clean boundary (others may be as weak) by 13 Å of vacuum, with a dipole correction, and relaxed. The change in the work of separation is the guest's energy on the faces less that in its lowest form at the boundary (Rice and Wang's measure), so a positive one strengthens it and a negative one embrittles it. This is ideal brittle parting, with no plasticity, and it matters only as far as the guest gathers there. r²SCAN relaxed 6 of the potential's forms on the faces.", "lab_check": "Too few measurements could be compared to pass or fail our changes to cohesion in conducting compounds. r²SCAN had the right sign for 0 of 2 guests that mechanical tests find to strengthen NiAl's boundaries, or for 2 of 2 with the guest left where the cut finds it. No other compound was checked.", "doubts": ["Some of these results are doubtful; see the notes after them."], "with_the_guest_in_its_lowest_form_on_or_just_under_either_face": {"form": "added, 1.4 Å beyond the outermost plane of a face that ends in Al and Ru", "r²SCAN": {"guest_to_neighbours_A": {"Al": [1.72], "Ru": [2.33]}, "largest_move_of_the_host_A": 0.2, "guest_Bader_charge_e": -0.88, "change_in_work_function_eV": 0.21, "segregation_energy_eV": -5.11}, "change_in_work_of_separation_eV_per_guest": {"r²SCAN": -2.43, "PBEsol": -2.53, "RPBE": -2.59}, "at_this_coverage": {"r²SCAN": {"J_m2": -0.49, "percent_of_the_clean_work": -12.2}}, "agreement": "The methods agree on the sign. In r²SCAN, PBEsol and RPBE it lowers the work of separation of the boundary. They span 0.16 eV, or 6% of the largest."}, "with_the_guest_left_where_that_cut_finds_it": {"form": "added, 1.4 Å beyond the outermost plane of a face that ends in Al and Ru", "r²SCAN": {"guest_to_neighbours_A": {"Al": [1.76], "Ru": [2.31]}, "largest_move_of_the_host_A": 0.15, "guest_Bader_charge_e": -0.86, "change_in_work_function_eV": 0.25, "segregation_energy_eV": -4.79}, "change_in_work_of_separation_eV_per_guest": {"r²SCAN": -2.11, "PBEsol": -2.31, "RPBE": -2.34}, "at_this_coverage": {"r²SCAN": {"J_m2": -0.42, "percent_of_the_clean_work": -10.6}}, "agreement": "The methods agree on the sign. In r²SCAN, PBEsol and RPBE it lowers the work of this parting, which isn't the easiest. They span 0.23 eV, or 10% of the largest."}, "notes_on_the_results": {"doubts": ["In r²SCAN, PBEsol and RPBE, on the faces, the cell without the guest is magnetic, and the guest can change its moments.", "So its faces are metastable, and the value of a guest that disturbs them is unsure by up to about 0.4 eV."]}}, "structure": {"about": "The lowest form at the boundary, relaxed in r²SCAN, in Å, from the guest outwards. The boundary is normal to z.", "cell": [[6.328, 6.328, 0.0], [-6.328, 6.328, 0.0], [0.0, 0.0, 24.43]], "atoms": "F 0.00 0.00 0.00; Al 0.00 -1.44 1.15; Al 0.00 1.58 -1.28; Ru -2.23 -0.05 -0.80; Ru 2.23 -0.05 -0.80; Ru 0.00 -0.64 -2.64; Al 0.00 1.55 2.26; Ru 2.24 -0.05 1.80; Ru -2.25 -0.05 1.80; Al 2.14 2.11 0.50; Al -2.15 2.11 0.50; Ru 2.11 -2.67 0.50; Ru -2.11 -2.68 0.50; Ru 0.00 3.56 0.50; Ru 0.00 -0.59 3.56; Al 2.08 -2.12 -2.18; Al -2.09 -2.12 -2.18; Ru 0.00 -3.40 -1.72; Al 2.09 0.83 -3.20; Al -2.09 0.82 -3.20; Ru 2.11 2.93 -1.69; Ru -2.12 2.93 -1.69; Al 0.00 -4.20 0.48; Ru 0.00 2.22 -3.71; Al 2.07 -2.12 3.18; Al -2.08 -2.12 3.18; Ru 0.00 -3.45 2.71; Al 4.26 -1.33 0.46; Al -4.27 -1.33 0.45; Ru 2.12 2.93 2.70; Ru -2.12 2.93 2.70; Al 4.23 1.58 -1.18; Al -4.24 1.58 -1.18; Al 0.00 4.22 -2.16; Al 2.09 0.84 4.20; Al -2.10 0.84 4.21; Ru 4.20 -0.60 -2.45; Ru -4.21 -0.61 -2.45; Al 0.00 -2.72 -4.20; Al 4.24 1.58 2.17; Al -4.24 1.58 2.17; Al 0.00 0.06 -5.11; Ru 0.00 2.22 4.70; Ru 2.11 -1.32 -4.62; Ru -2.12 -1.32 -4.62; Al 0.00 4.22 3.14; Ru 4.20 -0.61 3.46; Ru -4.20 -0.61 3.46; Al 0.00 -2.70 5.17; Al 2.11 3.64 -4.16; Al -2.11 3.64 -4.16; Ru 2.12 -4.14 -3.69; Ru -2.12 -4.14 -3.68; Al 0.00 0.07 6.10; Ru 2.10 -1.31 5.61; Ru -2.11 -1.31 5.61; Ru 2.11 1.51 -5.63; Ru -2.12 1.51 -5.63; Ru 0.00 6.30 -0.78; Al 0.00 -5.51 -3.20; Ru 0.00 6.29 1.75; Ru 2.10 -4.14 4.68; Ru -2.11 -4.14 4.68; Al 4.22 0.05 -5.07; Al -4.22 0.05 -5.07; Al 2.12 3.64 5.16; Al -2.12 3.64 5.16; Ru 0.00 5.01 -4.61; Al 0.00 2.95 -6.19; Ru 0.00 -2.01 -6.65; Al 0.00 -5.55 4.19; Ru 2.11 1.51 6.63; Ru -2.12 1.51 6.63; Al 2.10 -3.38 -6.18; Al -2.11 -3.38 -6.18; Al 4.21 0.05 6.07; Al -4.22 0.05 6.07; Al 2.11 -0.63 -7.09; Al -2.11 -0.63 -7.09; Ru 0.00 -4.84 -5.63; Ru 0.00 5.01 5.60; Ru 0.00 0.81 -7.57; Al 0.00 2.95 7.19; Ru 0.00 -2.01 7.64; Ru 4.21 -2.01 -6.64; Ru -4.22 -2.01 -6.64; Ru 0.00 -4.83 6.61; Al 2.10 -3.38 7.17; Al -2.11 -3.38 7.17; Al 2.11 -0.63 8.08; Al -2.11 -0.63 8.08; Al 2.11 2.18 -8.05; Al -2.11 2.18 -8.05; Ru 0.00 0.81 8.57; Ru 4.22 0.81 -7.56; Ru -4.22 0.81 -7.56; Ru 4.22 -2.01 7.64; Ru -4.22 -2.01 7.64; Al 0.00 -4.15 -8.05; Al 0.00 5.69 -7.09; Al 0.00 -1.20 -9.08; Ru 2.11 -2.71 -8.79; Ru -2.11 -2.71 -8.79; Ru 0.00 3.62 -8.79; Al 2.11 2.18 9.04; Al -2.11 2.18 9.04; Ru 4.22 0.81 8.56; Ru -4.22 0.81 8.56; Ru 2.11 0.08 -9.54; Ru -2.11 0.08 -9.54; Al 0.00 5.69 8.08; Al 0.00 -4.15 9.04; Al 4.22 -1.20 -9.08; Al -4.22 -1.20 -9.08; Al 0.00 -1.20 10.07; Al 0.00 1.44 -10.05; Ru 2.10 -2.71 9.78; Ru -2.11 -2.71 9.78; Ru 0.00 3.62 9.79; Ru 2.11 0.08 10.53; Ru -2.11 0.08 10.53; Ru 0.00 -3.28 -10.45; Al 4.21 -1.20 10.07; Al -4.22 -1.20 10.07; Al 4.22 1.44 -10.05; Al -4.22 1.44 -10.05; Ru 2.11 3.05 -10.45; Ru -2.11 3.05 -10.45; Al 0.00 1.44 11.04; Ru 0.00 -6.25 -9.54; Ru 0.00 -0.61 -11.72; Al 4.22 1.44 11.04; Ru 0.00 -3.28 11.45; Al -4.22 1.44 11.04; Al 2.11 0.90 -11.72; Al -2.11 0.90 -11.72; Ru 2.11 3.05 11.45; Ru -2.11 3.05 11.45; Al 2.11 -2.01 -11.72; Al -2.11 -2.01 -11.72; Ru 0.00 -6.25 10.53; Ru 4.22 -0.61 -11.72; Ru -4.22 -0.61 -11.72; Al 0.00 4.32 -11.72; Al 0.00 -5.43 -11.72"}, "run_times": ["relaxations with the learned potential PET-MAD, which propose the guest's sites, 3 runs (128 to 144 atoms): 108 to 423 s each on 16 vCPUs (AMD EPYC, Intel Xeon).", "r²SCAN relaxation, 21 runs (128 to 145 atoms): 159 to 793 s each on 8 vCPUs (AMD EPYC, Intel Xeon).", "r²SCAN single point, with a search for lower electronic states, in the DFT code (128 atoms): 35 s on one H100.", "r²SCAN single point, with a search for lower electronic states, in the DFT code, 6 runs (129 to 145 atoms): 47 to 123 s each on one H200.", "PBEsol stresses of the perfect crystal, for its lattice, in the DFT code (2 atoms): 5 s on 16 vCPUs (AMD EPYC).", "PBEsol single point, with a search for lower electronic states, in the DFT code, 7 runs (128 to 145 atoms): 20 to 73 s each on one H200.", "RPBE stresses of the perfect crystal, for its lattice, in the DFT code (2 atoms): 5 s on 16 vCPUs (AMD EPYC).", "RPBE single point, with a search for lower electronic states, in the DFT code, 2 runs (128 to 129 atoms): 22 to 33 s each on one H100.", "r²SCAN single point, with a search for lower electronic states, in the DFT code, 4 runs (145 atoms): 849 to 1,281 s each on 16 vCPUs (AMD EPYC, Intel Xeon).", "RPBE single point, with a search for lower electronic states, in the DFT code, 5 runs (144 to 145 atoms): 22 to 67 s each on one H200.", "r²SCAN relaxation, 4 runs (144 to 145 atoms): 22 to 30 s each on one H200.", "r²SCAN relaxation, 4 runs (145 atoms): 671 to 1,642 s each on 16 vCPUs (AMD EPYC)."]}